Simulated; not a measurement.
{"property": "hyperfine couplings of a paramagnetic defect, as ESR and ENDOR would see them", "host": "4H-SiC", "formula": "SiC", "defect": "Be on a site of Si next to Sc on a site of Si", "symbol": "Be_Si–Sc_Si", "charge": -2, "spin_S": "1/2", "lies_on": "the hexagonal site of Si and the quasi-cubic site of Si", "method": "Every coupling is calculated by DFT, and not measured, in the plane-wave PAW program VASP 6.6.1 (a patched build), with the tensors as in Szász, Hornos, Marsman and Gali (Phys. Rev. B 88, 075202). Each is under its method's name: the screened hybrid HSE06; DD-PBE0, an unscreened hybrid with a share of 1/ε∞ = 0.151 of exact exchange (with ε∞ from r²SCAN in our DFT code); the meta-GGA r²SCAN; or the GGA PBEsol. With less exact exchange a trapped carrier tends to spread further. The cell has 160 sites, on r²SCAN's lattice from our DFT code, with the Γ point alone, a cutoff of 400 eV and the PAW files Be_sv, C, Sc_sv and Si_GW. The starting structure and the spin came from an earlier search over sites, shapes and spins, in r²SCAN and HSE06 in our DFT code. HSE06 relaxed it at that spin, aiming at forces under 0.05 eV/Å. Each method was then made self-consistent at that one structure and spin, from HSE06's orbitals. To show the one k-point's error, which is probably smaller in the hybrids, PBEsol was also run on a 2×2×2 Monkhorst–Pack mesh. The contact term includes VASP's perturbative term for the core's polarisation at C and Sc, which VASP finds with a GGA's potential in every method. It leaves out the frozen core's polarisation at Si. The calculation is scalar-relativistic, with no spin–orbit coupling, and so has no g shift and no orbital term. It has no vibrations either. Nuclear spins, moments and abundances are from EasySpin's table, after Stone (IAEA INDC(NDS)-0658 and 0650).", "lab_check": "For nuclei other than transition-metal guests' own, the method passed its check against 73 measured couplings of 45 centres: HSE06's median error in a coupling's size was 7%, with 65 within 30%. DD-PBE0's was 7%, r²SCAN's 10% and PBEsol's 19%. HSE06's median error in 16 measured quadrupole couplings' sizes was 8%, and 58 of 71 centres had the point group of their source's model. Signs weren't checked, and many of the measured values were read from abstracts or from others' tables. Another 8 measured centres have no finished calculation.", "known_error": "In tests in HSE06 on a few centres, the largest coupling of the atom with the most spin changed by up to 7% in a cell twice as large (5 centres, in SiC, AlN, Si₃N₄ and HfO₂), by up to 3% with a higher cutoff and finer grids (9 centres), and by under 1% when relaxed further (10). In the first two of those tests, weaker couplings changed by up to 11% and 6%. All of those were at the Γ point. For five more centres in smaller cells of InGaZnO₄, In₂O₃ and ZnO, three of them at a mean-value point, the higher cutoff and finer grids changed none by over 4%. In narrower gaps the spin reaches further, and the errors are larger: for Se⁺ in Si, in PBEsol, 512 sites on a mesh changed the nearest Si's coupling by about 20%, and a weaker one by over a factor of two. Each PAW file was tested on a few small radicals or free ions, against all-electron X2C in PySCF in the same functional, with the coupling's operator by our own code. Each isotope below has VASP's error in a for the worst test with s-like spin, and for the worst with pure p or d spin, whose a comes from polarisation alone, where there was such a test. Those errors are percentages of the all-electron HSE06 value, and a positive one lies on the side away from zero. With p or d spin, much of r²SCAN's and PBEsol's difference from HSE06 in a is this error in the core's treatment, so b and the atoms' spins compare the functionals more fairly. The field gradients weren't tested in that way. Quadrupole couplings of B, Zn, Ga, Ge and In may be somewhat off. Searching 61 defects again, with three times the random moves, found a lower state at 7 of their 183 stable charges (4%).", "definitions": "Couplings are for H = S·A·I, with the state's whole spin S, and include the sign of the isotope's magnetic moment. The isotropic part a is the contact term. The axial part b is half of the dipolar principal value of largest size, so an axial tensor has a + 2b along its axis and a − b across it. At g = 2, 28.0 MHz splits a line by 1 mT. Vzz is the electric field gradient's principal value of largest size, and η is |Vxx − Vyy|/|Vzz|. In the methods other than HSE06, b and Vzz are from the principal values whose axes lie nearest to HSE06's. An atom's spin is the net spin, in electrons, of all the space that is nearer to it than to any other atom, so a vacancy's is shared among its neighbours. The parts by angular momentum are those within its PAW sphere, which misses much of a diffuse orbital and can take in some of a neighbour's. Places are in Å from the defect's middle. They and the axes are in the Cartesian frame of the primitive cell below. A small v is a vacancy.", "notes": ["The quadrupole coupling of Be may be somewhat too large, through its PAW file.", "In r²SCAN the a of Be is a little rough. "], "structure_in_HSE06": {"in_words": "One Be lies on a 4-fold site of Si, with 4 C at 1.87 to 1.92 Å. One Sc lies 0.30 Å from a 4-fold site of Si, with 5 C at 2.10 to 2.79 Å. Those two atoms are 2.87 Å apart.", "atoms_as_element_x_y_z_spin": ["Be 0.74 0.43 -1.15 0.01", "Sc -0.74 -0.43 1.15 0.10", "C 0.70 2.21 -1.72 0.03", "C 2.27 -0.49 -1.73 0.03", "C 1.04 0.60 0.69 0.61", "C -0.86 -0.50 -1.64 0.02", "C -2.57 0.51 0.73 0.01", "C -0.84 -2.48 0.73 0.01", "C -0.82 -0.47 3.38 0.00"]}, "spin_on_all_atoms_by_element": {"HSE06": {"Be": 0.01, "C": 0.85, "Sc": 0.1, "Si": 0.04}, "DD-PBE0": {"Be": 0.01, "C": 0.84, "Sc": 0.1, "Si": 0.04}, "r²SCAN": {"Be": 0.0, "C": 0.86, "Sc": 0.11, "Si": 0.03}, "PBEsol": {"Be": 0.01, "C": 0.82, "Sc": 0.1, "Si": 0.06}, "PBEsol on the mesh": {"Be": 0.01, "C": 0.83, "Sc": 0.1, "Si": 0.06}}, "isotopes": {"⁴⁵Sc": {"I": "7/2", "γ/2π_MHz/T": 10.359, "Q_barn": -0.22, "natural_abundance_percent": 100.0, "tests_on_radicals": {"with pure d spin": {"all_electron_a_in_HSE06_MHz": -230, "VASP's_error_percent": {"HSE06": 3, "r²SCAN": -24, "PBEsol": 4}}, "with s-like spin": {"all_electron_a_in_HSE06_MHz": 1569, "VASP's_error_percent": {"HSE06": -4, "r²SCAN": 1, "PBEsol": -4}}, "VASP's_error_in_b_in_HSE06_percent": 13}}, "⁹Be": {"I": "3/2", "γ/2π_MHz/T": -5.983, "Q_barn": 0.0529, "natural_abundance_percent": 100.0, "tests_on_radicals": {"with s-like spin": {"all_electron_a_in_HSE06_MHz": -180, "VASP's_error_percent": {"HSE06": 0, "r²SCAN": -8, "PBEsol": 1}}, "VASP's_error_in_b_in_HSE06_percent": -4}}, "¹³C": {"I": "1/2", "γ/2π_MHz/T": 10.708, "natural_abundance_percent": 1.07, "tests_on_radicals": {"with s-like spin": {"all_electron_a_in_HSE06_MHz": 288, "VASP's_error_percent": {"HSE06": 1, "r²SCAN": 9, "PBEsol": 5}}, "with pure p spin": {"all_electron_a_in_HSE06_MHz": 83.2, "VASP's_error_percent": {"HSE06": 5, "r²SCAN": 40, "PBEsol": 19}}, "VASP's_error_in_b_in_HSE06_percent": 3}}, "²⁹Si": {"I": "1/2", "γ/2π_MHz/T": -8.465, "natural_abundance_percent": 4.6832, "tests_on_radicals": {"with s-like spin": {"all_electron_a_in_HSE06_MHz": -416, "VASP's_error_percent": {"HSE06": 1, "r²SCAN": -5, "PBEsol": 2}}, "with pure p spin": {"all_electron_a_in_HSE06_MHz": -145, "VASP's_error_percent": {"HSE06": 3, "r²SCAN": -15, "PBEsol": 8}}, "VASP's_error_in_b_in_HSE06_percent": -1}}}, "about_the_shells": "No symmetry was imposed on the runs. The approximate point group has those of the crystal's operations that keep the nearby atoms within 0.07 Å (0.2 Å in a flexible network, if its bonds match), and the main spins and their couplings within 15%, in HSE06 or on a mesh if one was run. Spins and tensors are averaged over it, since the supercell and its k-point often have less symmetry than the defect. Where they split like nuclei by more than that, the group found is too low. A shell is the nuclei of one element that lie about as far from the defect's middle and whose principal values match within about 5% of the largest, by symmetry or by chance. Its values are their mean, and its place, neighbours and axis are those of one of them. Only the defect's own atoms, those with the most spin and the most strongly coupled are given, and none that lies nearly as close to the defect's image in the next cell. The values are for one frozen structure, whose spin can be gathered on fewer atoms than ESR finds. A real centre that hops or tunnels between like distortions shows their average, and one on another of the host's sites may differ.", "approximate_point_group": "Cs", "shells": [{"nucleus": "⁴⁵Sc", "count": 1, "role": "the defect's own", "place_Å": "-0.74 -0.43 1.15", "from_the_nearest_atom_with_the_most_spin_Å": 2.11, "neighbours": "5 C at 2.10 to 2.79 Å", "spin_on_each_atom": {"HSE06": 0.104, "DD-PBE0": 0.104, "r²SCAN": 0.106, "PBEsol": 0.101, "PBEsol on the mesh": 0.098}, "spin_in_its_sphere_in_HSE06": {"s": 0.008, "p": 0.031, "d": 0.099}, "isotropic_a_MHz": {"HSE06": 98.0, "DD-PBE0": 77.6, "r²SCAN": 107, "PBEsol": 36.8}, "core's_part_of_a_in_HSE06_MHz": -15.1, "axial_b_MHz": {"HSE06": 32.2, "DD-PBE0": 31.3, "r²SCAN": 31.9, "PBEsol": 28.6, "PBEsol on the mesh": 29.6}, "principal_values_in_HSE06_MHz": [162, 67.3, 64.3], "axis_of_b_in_HSE06": "0.87 0.50 -0.02", "quadrupole_coupling_eQVzz/h_MHz": {"HSE06": 11.7, "DD-PBE0": 11.5, "r²SCAN": 11.1, "PBEsol": 11.0, "PBEsol on the mesh": 10.8}, "η_in_HSE06": 0.4}, {"nucleus": "⁹Be", "count": 1, "role": "the defect's own", "place_Å": "0.74 0.43 -1.15", "from_the_nearest_atom_with_the_most_spin_Å": 1.88, "neighbours": "4 C at 1.87 to 1.92 Å", "spin_on_each_atom": {"HSE06": 0.007, "DD-PBE0": 0.009, "r²SCAN": 0.004, "PBEsol": 0.014, "PBEsol on the mesh": 0.015}, "spin_in_its_sphere_in_HSE06": {"s": -0.002, "p": 0.002}, "isotropic_a_MHz": {"HSE06": 3.35, "DD-PBE0": 3.07, "r²SCAN": 4.35, "PBEsol": 2.1, "PBEsol on the mesh": 2.05}, "axial_b_MHz": {"HSE06": -0.91, "DD-PBE0": -0.83, "r²SCAN": -0.82, "PBEsol": -0.61, "PBEsol on the mesh": -0.61}, "principal_values_in_HSE06_MHz": [4.39, 4.13, 1.53], "axis_of_b_in_HSE06": "0.17 0.10 0.98", "quadrupole_coupling_eQVzz/h_MHz": {"HSE06": 0.32, "DD-PBE0": 0.3, "r²SCAN": 0.3, "PBEsol": 0.27, "PBEsol on the mesh": 0.24}, "η_in_HSE06": 0.85}, {"nucleus": "¹³C", "count": 1, "role": "the one with the most spin in HSE06", "place_Å": "1.04 0.60 0.69", "neighbours": "2 Si at 1.83 Å, 1 Be at 1.88 Å and 1 Sc at 2.11 Å", "spin_on_each_atom": {"HSE06": 0.607, "DD-PBE0": 0.57, "r²SCAN": 0.585, "PBEsol": 0.472, "PBEsol on the mesh": 0.464}, "spin_in_its_sphere_in_HSE06": {"s": 0.021, "p": 0.322}, "isotropic_a_MHz": {"HSE06": 72.5, "DD-PBE0": 64.9, "r²SCAN": 113, "PBEsol": 53.0, "PBEsol on the mesh": 49.7}, "core's_part_of_a_in_HSE06_MHz": -64.8, "axial_b_MHz": {"HSE06": 56.7, "DD-PBE0": 53.7, "r²SCAN": 56.5, "PBEsol": 44.0, "PBEsol on the mesh": 43.3}, "principal_values_in_HSE06_MHz": [186, 16.2, 15.5], "axis_of_b_in_HSE06": "0.76 0.44 -0.47"}, {"nucleus": "²⁹Si", "count": 2, "place_Å": "2.31 -0.48 1.43", "from_the_nearest_atom_with_the_most_spin_Å": 1.83, "neighbours": "4 C at 1.83 to 1.90 Å", "spin_on_each_atom": {"HSE06": 0.005, "DD-PBE0": 0.006, "r²SCAN": 0.002, "PBEsol": 0.009, "PBEsol on the mesh": 0.008}, "spin_in_its_sphere_in_HSE06": {"s": -0.004, "p": -0.009, "d": 0.011}, "isotropic_a_MHz": {"HSE06": 31.0, "DD-PBE0": 27.5, "r²SCAN": 29.3, "PBEsol": 20.2, "PBEsol on the mesh": 19.4}, "axial_b_MHz": {"HSE06": 0.48, "DD-PBE0": 0.35, "r²SCAN": 0.36, "PBEsol": 0.02, "PBEsol on the mesh": 0.03}, "principal_values_in_HSE06_MHz": [31.9, 30.7, 30.3], "axis_of_b_in_HSE06": "0.93 0.23 -0.29"}, {"nucleus": "¹³C", "count": 2, "place_Å": "3.84 0.41 0.80", "from_the_nearest_atom_with_the_most_spin_Å": 2.81, "neighbours": "4 Si at 1.86 to 1.91 Å", "spin_on_each_atom": {"HSE06": 0.044, "DD-PBE0": 0.045, "r²SCAN": 0.044, "PBEsol": 0.045, "PBEsol on the mesh": 0.043}, "spin_in_its_sphere_in_HSE06": {"s": 0.003, "p": 0.025}, "isotropic_a_MHz": {"HSE06": 17.5, "DD-PBE0": 15.9, "r²SCAN": 19.5, "PBEsol": 13.1, "PBEsol on the mesh": 11.9}, "core's_part_of_a_in_HSE06_MHz": -4.91, "axial_b_MHz": {"HSE06": 4.92, "DD-PBE0": 4.97, "r²SCAN": 5.05, "PBEsol": 4.9, "PBEsol on the mesh": 4.62}, "principal_values_in_HSE06_MHz": [27.4, 12.7, 12.5], "axis_of_b_in_HSE06": "0.98 0.14 -0.12"}, {"nucleus": "¹³C", "count": 2, "place_Å": "2.27 -0.49 -1.73", "from_the_nearest_atom_with_the_most_spin_Å": 2.93, "neighbours": "3 Si at 1.84 Å and 1 Be at 1.87 Å", "spin_on_each_atom": {"HSE06": 0.033, "DD-PBE0": 0.037, "r²SCAN": 0.036, "PBEsol": 0.045, "PBEsol on the mesh": 0.045}, "spin_in_its_sphere_in_HSE06": {"s": 0.003, "p": 0.019}, "isotropic_a_MHz": {"HSE06": 14.4, "DD-PBE0": 14.2, "r²SCAN": 16.1, "PBEsol": 13.3, "PBEsol on the mesh": 12.6}, "core's_part_of_a_in_HSE06_MHz": -3.52, "axial_b_MHz": {"HSE06": 3.61, "DD-PBE0": 3.97, "r²SCAN": 3.92, "PBEsol": 4.57, "PBEsol on the mesh": 4.63}, "principal_values_in_HSE06_MHz": [21.6, 10.8, 10.7], "axis_of_b_in_HSE06": "0.69 -0.37 -0.63"}, {"nucleus": "²⁹Si", "count": 2, "place_Å": "5.34 -0.49 1.43", "from_the_nearest_atom_with_the_most_spin_Å": 4.5, "neighbours": "4 C at 1.86 to 1.89 Å", "spin_on_each_atom": {"HSE06": 0.008, "DD-PBE0": 0.008, "r²SCAN": 0.008, "PBEsol": 0.008, "PBEsol on the mesh": 0.008}, "spin_in_its_sphere_in_HSE06": {"s": 0.001, "p": 0.004, "d": 0.001}, "isotropic_a_MHz": {"HSE06": -8.33, "DD-PBE0": -8.11, "r²SCAN": -9.25, "PBEsol": -7.77, "PBEsol on the mesh": -8.1}, "axial_b_MHz": {"HSE06": -1.75, "DD-PBE0": -1.75, "r²SCAN": -1.79, "PBEsol": -1.7, "PBEsol on the mesh": -1.61}, "principal_values_in_HSE06_MHz": [-11.8, -6.69, -6.48], "axis_of_b_in_HSE06": "0.79 -0.49 0.37"}, {"nucleus": "¹³C", "count": 1, "place_Å": "-0.86 -0.50 -1.64", "from_the_nearest_atom_with_the_most_spin_Å": 3.2, "neighbours": "3 Si at 1.87 to 1.88 Å, 1 Be at 1.92 Å and 1 Sc at 2.79 Å", "spin_on_each_atom": {"HSE06": 0.021, "DD-PBE0": 0.026, "r²SCAN": 0.024, "PBEsol": 0.04, "PBEsol on the mesh": 0.039}, "spin_in_its_sphere_in_HSE06": {"s": 0.001, "p": 0.012}, "isotropic_a_MHz": {"HSE06": 4.8, "DD-PBE0": 5.02, "r²SCAN": 6.03, "PBEsol": 5.67, "PBEsol on the mesh": 5.35}, "core's_part_of_a_in_HSE06_MHz": -2.45, "axial_b_MHz": {"HSE06": 2.26, "DD-PBE0": 2.75, "r²SCAN": 2.62, "PBEsol": 4.01, "PBEsol on the mesh": 3.99}, "principal_values_in_HSE06_MHz": [9.31, 2.9, 2.18], "axis_of_b_in_HSE06": "0.87 0.50 0.04"}], "agreement_between_methods": {"about": "Each is against HSE06. The overlap is 1 − Σ|s − s′|/Σ(|s| + |s′|) over all atoms, and is 1 where their spins are the same. The counts and the mean are over the shells above that have a principal value of 5 MHz or more in HSE06, and the mean is of the changes' sizes, in the principal value whose axis lies nearest to that of HSE06's largest.", "DD-PBE0": {"overlap_of_the_atoms'_spins": 0.96, "shells_with_the_same_sign_of_a": "7 of 7", "same_strongest_shell": true, "mean_change_in_the_largest_principal_value_percent": 8}, "r²SCAN": {"overlap_of_the_atoms'_spins": 0.97, "shells_with_the_same_sign_of_a": "7 of 7", "same_strongest_shell": true, "mean_change_in_the_largest_principal_value_percent": 12}, "PBEsol": {"overlap_of_the_atoms'_spins": 0.86, "shells_with_the_same_sign_of_a": "7 of 7", "same_strongest_shell": true, "mean_change_in_the_largest_principal_value_percent": 25}}, "host_crystal": {"space_group": "P6_3mc", "primitive_cell_Å": ["3.0779 0.0000 0.0000", "-1.5390 2.6655 0.0000", "0.0000 0.0000 10.0772"], "supercell_matrix": [[0, 4, 0], [2, -1, -1], [-5, -2, 0]], "nearest_image_Å": 12.3}, "run_times": ["a rough start in PBEsol or PBEsol+U, an HSE06 relaxation, and the couplings in HSE06 and then in the three other methods, and in PBEsol on a mesh, in VASP (160 atoms): 5,636 s on 16 vCPUs (AMD EPYC)."]}